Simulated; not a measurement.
{"formula": "TaV4Al3", "space_group": "Pmmm", "property": "relaxed structure and formation energy", "method": {"name": "r²SCAN", "program": "dft", "known_error": "On magnetic metals in our tests, it missed measured formation enthalpies by 0.08 eV per atom and volumes by 2% on average. Its competing phases and elements may have used any of our builds. Put on one zero, their energies agreed within 0.13 meV per atom in nine of ten, but about one magnetic run in fifty ended in another state."}, "notes": ["A learned potential took the relaxation's first steps, and DFT finished it. No distortion of lower symmetry was looked for, except any that an order of spins or orbitals brings, so the crystal may be unstable against one.", "In our tests the cohesive energies of 22 transition metals missed by 0.4 eV per atom on average, and a compound carries its elements' errors in proportion.", "The states at the Fermi level are averaged over about 0.1 eV.", "A label such as V1 counts that element's sites, in the structure's order.", "The formation energy is relative to bcc Ta, bcc V and fcc Al.", "Our list of phases has no other structure of this formula, so none was compared.", "r²SCAN can give a metal moments that are too large, or that the real one lacks, and can choose the wrong order."], "structure": {"cell": {"a": 3.514, "b": 4.065, "c": 8.364}, "sites": [["Ta", "1a", 0, 0, 0], ["V", "2r", 0, 0.5, 0.2586], ["V", "2s", 0.5, 0, 0.2545], ["Al", "1c", 0, 0, 0.5], ["Al", "1f", 0.5, 0.5, 0], ["Al", "1h", 0.5, 0.5, 0.5]], "relaxed_in": "r²SCAN", "before_relaxation": {"source": "a calculated one from the Alexandria database", "space_group": "Pmmm", "cell": {"a": 3.519, "b": 4.012, "c": 8.375}, "sites": [["Ta", "1a", 0, 0, 0], ["V", "2r", 0, 0.5, 0.2578], ["V", "2s", 0.5, 0, 0.2532], ["Al", "1c", 0, 0, 0.5], ["Al", "1f", 0.5, 0.5, 0], ["Al", "1h", 0.5, 0.5, 0.5]]}}, "values": {"formation_energy_eV_per_atom": -0.216, "energy_above_hull_meV_per_atom": 120, "cohesive_energy_eV_per_atom": 4.89, "band_gap_eV": 0.0, "states_at_fermi_level_per_eV_per_atom": 0.52, "unenhanced_sommerfeld_coefficient_mJ_per_K2_per_mol_of_atoms": 1.23, "density_g_per_cm3": 6.47, "volume_Å3_per_atom": 14.93, "magnetic_order": "antiferromagnetic", "kind_of_order_is_decided_in_this_method": true, "net_moment_μB_per_formula_unit": 0.0, "formation_energy_with_spin_orbit_eV_per_atom": -0.217, "band_gap_with_spin_orbit_eV": 0.0, "states_at_fermi_level_with_spin_orbit_per_eV_per_atom": 0.52, "dimensions_of_bonding": 3, "is_polar": false, "nearest_neighbours_Å": {"V–Al": 2.68, "Al–Al": 2.69, "Ta–Al": 2.69, "V–V": 2.69}, "neighbours": {"Ta": "4 Al at 2.69 Å and 8 V (4 at 2.76 and 4 at 2.97 Å) [cuboctahedron]", "V1": "6 Al (2 at 2.68, 2 at 2.79 and 2 at 2.87 Å), 4 V at 2.69 Å and 2 Ta at 2.97 Å [cuboctahedron]", "V2": "4 V at 2.69 Å, 6 Al (2 at 2.70, 2 at 2.89 and 2 at 2.94 Å) and 2 Ta at 2.76 Å [cuboctahedron]", "Al1": "4 Al at 2.69 Å and 8 V (4 at 2.70 and 4 at 2.87 Å) [cuboctahedron]", "Al2": "4 Ta at 2.69 Å and 8 V (4 at 2.79 and 4 at 2.94 Å) [cuboctahedron]", "Al3": "8 V (4 at 2.68 and 4 at 2.89 Å) and 4 Al at 2.69 Å [cuboctahedron]"}, "shortest_distances_of_other_pairs_Å": {"Ta–Ta": 3.51}, "lowest_mixture_of_other_formulas": [{"formula": "VAl", "space_group": "P2_1/m", "share_of_atoms": 0.5, "formation_energy_eV_per_atom": -0.351, "structure_is_from": "OQMD"}, {"formula": "TaV2Al", "space_group": "Fm-3m", "share_of_atoms": 0.5, "formation_energy_eV_per_atom": -0.322, "structure_is_by_analogy": true}], "energy_above_that_mixture_meV_per_atom": 120}, "notes_on_the_results": {"notes": ["The values with spin–orbit coupling rest on a further run, with no atom moved and the spins started along c. All the others leave it out. The coupling's change in the states at the Fermi level is only rough, above all near a band's edge, since its tetrahedra aren't corrected for the bands' curvature.", "The hull is built from a list of measured and predicted phases of these elements, in the same method. Most of those were relaxed by a learned potential and then loosely by DFT, which in a few left the potential's cell as it was. Where a further search of such a phase's structure and magnetic order ended lower and lowers the hull, that result counts."]}, "run_times": {"relaxation_and_ground_state": ["The learned potential PET-OMat, first guess at the structure, which DFT may not use (8 atoms): 7 s on 4 vCPUs (AMD EPYC).", "r²SCAN single point, 5 runs (8 atoms, spin-polarised): from 50 s (80 k-points) to 2.3 min (360 k-points, light settings) on 4 vCPUs (AMD EPYC), summing to 8.1 min.", "r²SCAN single point, 12 runs (16 atoms, spin-polarised, light settings): from 31 s to 72 s (both of those: 192 k-points) on 16 vCPUs, summing to 9.6 min.", "r²SCAN relaxation, 5 runs: from 9 s (8 atoms, 336 k-points, 8 steps) to 26 s (8 atoms, 336 k-points, spin-polarised, 8 steps) on 16 vCPUs (AMD EPYC), summing to 85 s.", "r²SCAN single point, 11 runs (8 atoms): from 9 s (384 k-points, light settings) to 39 s (360 k-points, spin-polarised, light settings) on 4 vCPUs (AMD EPYC), summing to 4.4 min.", "r²SCAN single point, 21 runs (spin-polarised): from 10 s to 31 s (both of those: 16 atoms, 192 k-points, light settings) on 16 vCPUs (AMD EPYC), summing to 6.5 min.", "r²SCAN single point with band energies (16 atoms, 360 k-points, bands at 190 k-points, spin-polarised): 27 s on 16 vCPUs (AMD EPYC).", "r²SCAN single point with density of states (16 atoms, 96 k-points, 768-point k-mesh for the density of states, spin-polarised): 16 s on 16 vCPUs (AMD EPYC).", "r²SCAN+SOC single point with density of states (16 atoms, 96 k-points, 768-point k-mesh for the density of states): 66 s on 16 vCPUs (AMD EPYC).", "Together these used 6.0 vCPU-hours."]}}